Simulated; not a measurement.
{"title": "Diffusion of Sb through ZrN, by Zr vacancies", "series": ["Guests in ZrN, on the Zr site", "Sb in conducting nitrides, on a metal's site"], "method": "Plane-wave PAW DFT in our DFT code, in a neutral periodic cell of the ideal crystal, of fixed size, at 0 K, with no zero-point energy or spin–orbit coupling. The learned potential PET-OMat-S 1.0 proposed starting structures, and gives none of the values. r²SCAN relaxed them with quicker settings: a 2×2×2 k-mesh, a smearing of 0.2 eV, coarser grids, larger cores for a host's late metals, and plane waves that fade out around 390 eV. r²SCAN's energies are single points at those structures, on a 6×6×6 mesh (interpolated from a coarser one) with that cutoff at 510 eV and a search for lower electronic and magnetic states, and are extrapolated from a smearing of 0.1 eV to none. PBEsol, RPBE and optB86b-vdW gave single points on the coarse mesh, with spin only where r²SCAN has moments and with those structures stretched to each one's own lattice, and take r²SCAN's correction for the mesh.", "search": "The potential found 5 forms and tried 32 paths between them. r²SCAN then made 6 relaxations, screened the saddles that could matter by single points, and made 2 climbing-image elastic bands, from bent starts. No saddle's vibrations were calculated. The search allows one vacancy, within 5.9 Å of the guest, and at most one host atom on a wrong site, so it leaves out clusters of vacancies. This is diffusion through the perfect lattice, while in a real film grain boundaries are often much faster.", "definitions": "The migration barrier is the highest saddle of the lowest path found on which the guest can travel without end, over the defect's lowest form. The pair has to travel as a whole, so the vacancy must also get round the guest, or leave it and come back. A binding energy is positive where the two attract. The activation energies are the highest saddle over the lone guest on its site, with and without the cost of making the vacancy, and hold at low temperature while few guests are paired. But where a vacancy costs less than the binding energy, most guests on these sites are paired in equilibrium, so the one with equilibrium vacancies counts from the pair, and equals the migration barrier. Clusters aren't allowed for. A guest that prefers another sort of site has to pay that difference too. A removed host atom goes to a reservoir at either of two limits. Each is where the host meets that pure element (hexagonal close-packed Zr; N₂ gas) or, if that comes first, where the other element's vacancies cost nothing. Each method has its own limits, which are named as in r²SCAN. These are outer bounds, which ignore antisites, the host's other compounds and any that the guest would form. A relaxation volume is by how much the defect would swell a free crystal, and directions are on the conventional cell's three axes.", "known_errors": "Against measurements, the main method's activation energies with equilibrium vacancies, taken at a pure element's chemical potential or midway between the two and not at these records' narrower limits, were 51% off on average (2.25 eV, and at worst 101% too high, for Mo in MoSi₂) for 10 cases in TiC, ZrC, NbC, NiAl, MoSi₂, TiSi₂, CoSi₂ and TiN, and 9 were too high. That misses our mark for the values. The other functionals erred alike. The cell's size and the search's limits explain a part. The rest, which wasn't tested, is probably that real samples are off stoichiometry, and diffuse by clusters of defects or along boundaries. So diffusion in a real film may be many decades faster. The barrier wasn't checked apart from the other terms. In tests, a final mesh 1.6 times as dense moved 9 barriers by 0.01 eV on average (0.4% of their size, and 0.03 eV at most), and 21 vacancies' formation energies by 0.03 eV on average (1.4% of their size, and 0.13 eV at most). Cells of twice the size moved 14 barriers by 0.09 eV on average (3.0% of their size, and 0.39 eV at most), and 12 vacancies' formation energies by 0.07 eV on average (2.3% of their size, and 0.29 eV at most). VASP in our DFT code's place moved 7 barriers by 0.01 eV on average (0.3% of their size, and 0.02 eV at most), and 4 vacancies' formation energies by 0.01 eV on average (0.3% of their size, and 0.02 eV at most). The search can miss a lower path or form. Of 53 routes that a test searched again, twice as hard and with other potentials, 4 ended with a saddle or a resting form over 0.1 eV lower, and 2 with one that much higher, by up to 23% of the barrier. Binding energies are less sure in proportion. The denser mesh moved 7 of them by 0.03 eV on average (9% of their size, and 0.06 eV at most), and the larger cells moved 10 by 0.04 eV (10%, and 0.14 eV at most).", "host": {"name": "ZrN", "structure": "rock salt", "space_group": "Fm-3m (225)", "r²SCAN lattice constants, Å": [4.586, 4.586, 4.586], "r²SCAN bulk modulus, GPa": 262, "supercell": "128 sites, at least 12.97 Å from their images", "formation energy, eV per atom": {"r²SCAN": -1.94, "PBEsol": -1.94, "RPBE": -1.54, "optB86b-vdW": -1.95}, "r²SCAN mean Bader charges, e": {"Zr": 1.98, "N": -1.98}, "r²SCAN chemical potentials, in eV from the pure elements'": {"Zr-rich (where N vacancies cost nothing)": {"Zr": -0.4, "N": -3.48}, "N-rich (where Zr vacancies cost nothing)": {"Zr": -2.62, "N": -1.26}}}, "values": {"migration barrier, eV": {"r²SCAN": 3.74, "PBEsol": 4.26, "RPBE": 3.68, "optB86b-vdW": 4.11}, "vacancy's formation energy, eV": {"against pure Zr": {"r²SCAN": 2.62, "PBEsol": 3.44, "RPBE": 2.42, "optB86b-vdW": 3.21}, "Zr-rich (where N vacancies cost nothing)": {"r²SCAN": 2.22, "PBEsol": 2.97, "RPBE": 1.97, "optB86b-vdW": 2.82}, "N-rich (where Zr vacancies cost nothing)": {"r²SCAN": 0.0, "PBEsol": 0.0, "RPBE": 0.0, "optB86b-vdW": 0.0}}, "activation energy with equilibrium vacancies, eV": {"Zr-rich (where N vacancies cost nothing)": {"r²SCAN": 5.65, "PBEsol": 6.96, "RPBE": 5.37, "optB86b-vdW": 6.65}, "N-rich (where Zr vacancies cost nothing)": {"r²SCAN": 3.74, "PBEsol": 4.26, "RPBE": 3.68, "optB86b-vdW": 4.11}}, "binding energy of the lowest pair, eV": {"r²SCAN": 0.31, "PBEsol": 0.27, "RPBE": 0.28, "optB86b-vdW": 0.28}, "activation energy at a fixed concentration of vacancies, eV": {"r²SCAN": 3.43, "PBEsol": 3.99, "RPBE": 3.4, "optB86b-vdW": 3.83}, "r²SCAN binding energy of a pair 5.62 Å apart, partly with the quicker settings, eV": 0.04, "the path's highest hop that moves the guest": {"in which": "the guest moves 2.55 Å", "its top over the lowest pair, eV": {"r²SCAN": 1.23, "PBEsol": 1.79, "RPBE": 1.44, "optB86b-vdW": 1.62}}, "directions": "That barrier is for travel in all three dimensions.", "agreement": "r²SCAN, PBEsol, RPBE and optB86b-vdW put the migration barrier from 3.68 to 4.26 eV, a spread of 16% of r²SCAN's value."}, "rates": {"about": "Each is log₁₀ of a rate in s⁻¹, as ν exp(−E/kT) with that functional's energy. ν is 4.4 THz, the frequency in a sine-shaped well of the limiting hop's r²SCAN height, length and mass. That leaves out the entropy and the number of equivalent hops, which can add two or more decades, and an error of 0.1 eV is 0.75 decades at 400 °C.", "one pair's passages over the highest saddle": {"100 °C": {"r²SCAN": -37.9, "PBEsol": -44.9, "RPBE": -37.0, "optB86b-vdW": -42.8}, "400 °C": {"r²SCAN": -15.4, "PBEsol": -19.2, "RPBE": -14.9, "optB86b-vdW": -18.1}, "800 °C": {"r²SCAN": -4.9, "PBEsol": -7.4, "RPBE": -4.6, "optB86b-vdW": -6.7}}}, "the lowest form, in r²SCAN": {"form": "The guest is on a site of Zr, 0.35 Å from its centre. Empty site: Zr (2.9 Å from the guest).", "guest's nearest atoms' distances, Å": {"N": [2.15, 2.15, 2.38, 2.38, 2.61, 2.61]}, "guest's Bader charge, e": 1.52, "guest's Bader volume, Å³": 15.0, "guest's moment, μB": 0.0, "relaxation volume, Å³": 2.9, "atoms around the guest (x y z from it, Å)": "N 0.00 -0.35 2.12; N 0.00 2.12 -0.35; N 2.36 -0.25 -0.25; N -2.36 -0.25 -0.25; N 0.00 -2.60 -0.25; N 0.00 -0.25 -2.60; Zr -2.31 -0.20 2.08; Zr -2.31 2.08 -0.20; Zr 2.31 -0.20 2.08; Zr 2.31 2.08 -0.20; Zr 0.00 2.05 -2.60; Zr 0.00 -2.60 2.05; Zr 2.29 -0.24 -2.54; Zr 2.29 -2.54 -0.24; Zr -2.29 -0.24 -2.55; Zr -2.29 -2.55 -0.24"}, "the highest saddle, in r²SCAN": {"on a hop in which": "an atom of Zr moves 3.21 Å", "that atom's nearest atoms' distances, Å": {"N": [1.98, 2.11, 2.26, 2.26]}, "guest's nearest atoms' distances, Å": {"N": [2.19, 2.26, 2.26, 2.76, 2.77], "Zr": [2.74, 2.8, 2.8]}, "guest's Bader charge, e": 0.66, "guest's Bader volume, Å³": 16.9, "guest's moment, μB": 0.0, "relaxation volume, Å³": 12.8, "atoms around the guest (x y z from it, Å)": "N 0.45 0.45 -2.09; N -2.17 0.34 0.54; N 0.34 -2.17 0.54; Zr 1.32 1.32 2.01; N 0.45 2.69 0.44; N 2.69 0.45 0.44; Zr 0.31 -2.02 -1.92; Zr -2.02 0.31 -1.92; Zr -2.04 -2.04 0.41; N 0.09 0.09 2.97; Zr 2.61 -1.91 0.47; Zr -1.91 2.61 0.47; Zr 2.66 0.32 -1.91; Zr 0.32 2.66 -1.91; N -2.01 -2.01 -1.93; Zr 0.34 -2.04 2.75; Zr -2.04 0.34 2.75"}, "path": {"about": "Energies here are r²SCAN's with the quicker settings, over form A, which is the lowest with the final ones. These hops can be repeated without end, and each round advances the guest by 1.62 Å along [1 0 -1] on average.", "forms": {"A": {"energy, eV": 0.0, "form": "The guest is on a site of Zr, 0.35 Å from its centre. Empty site: Zr (2.9 Å from the guest)."}}, "hops": [{"from": "A", "to": "A", "in which": "an atom of Zr moves 3.21 Å", "top, eV": 3.8}, {"from": "A", "to": "A", "in which": "the guest moves 2.55 Å", "top, eV": 1.3}]}, "run_times": ["r²SCAN relaxation of the perfect supercell, in our DFT code (128 atoms): 57 s on 16 vCPUs (AMD EPYC).", "r²SCAN single points at the full cutoff, on the fine mesh with a search for lower electronic states, and on the coarse mesh, in our DFT code, 2 runs (127 to 128 atoms): 792 to 1,172 s each on 16 vCPUs (AMD EPYC, Intel Xeon).", "single points in PBEsol, RPBE, optB86b-vdW, in our DFT code, 2 runs (127 to 128 atoms): 121 to 134 s each on 8 vCPUs (AMD EPYC).", "relaxations of a reference crystal or molecule in each functional, in our DFT code, 8 runs (2 to 6 atoms): 6 to 54 s each on 8 vCPUs (AMD EPYC).", "a search for forms and paths with the learned potential PET-OMat-S 1.0, which only proposes structures (127 atoms): 306 s on 8 vCPUs (Intel Xeon).", "a stretch of the search for the lowest path, which is many r²SCAN relaxations and elastic bands, in our DFT code (127 atoms): 96 s on one H100.", "r²SCAN single points at the full cutoff, on the fine mesh with a search for lower electronic states, and on the coarse mesh, in our DFT code, 4 runs (127 to 128 atoms): 33 to 59 s each on one H100.", "single points in PBEsol, RPBE, optB86b-vdW, in our DFT code, 2 runs (127 to 128 atoms): 11 to 49 s each on one H100.", "a search for single sites' forms with the learned potential PET-OMat-S 1.0, which only proposes structures, 2 runs (127 to 128 atoms): 69 to 369 s each on 4 vCPUs (AMD EPYC).", "r²SCAN relaxations of one site, in our DFT code, 2 runs (127 to 128 atoms): 60 to 105 s each on 8 vCPUs (AMD EPYC, AMD EPYC 9755)."]}